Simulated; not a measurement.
{"formula": "BaTiO3", "space_group": "P6_3/mmc", "property": "point defect", "of": {"defect": "interstitial Ti"}, "method": {"name": "r²SCAN supercell at one k-point, searched from several starting structures in PBEsol, relaxed in VASP, given its energies by single points in our DFT code, corrected for its size, and set against HSE06's band edges", "program": "VASP 6.6.1 for the supercells' structures, with our DFT code for their energies, our DFT code for the band edges and the permittivity, and pydefect 0.10.1 for the correction", "known_error": "This sort of defect wasn't checked systematically, but donors' levels deeper than 0.1 eV were 0.4 eV from measured ones on average, and anion vacancies' 0.6 eV; formation energies were 0.5 eV off for Schottky and Frenkel pairs, nearly all in halides, and a like calculation of neutral oxygen vacancies was 0.8 eV off. All those tests but the oxygen vacancies' had VASP's energies for the supercells, and not our DFT code's. The cells weren't relaxed again in our DFT code, which would usually change the energies only slightly. A capture's relaxation and emission peak are more sensitive to that."}, "notes": ["Charges from +4 to +2 were calculated, in a supercell of 90 atoms whose images lie 9.9 Å apart. There, at one mean-value k-point, away from Γ, VASP relaxed ten defect structures with PBEsol, and then, with r²SCAN, the best at each charge that the defect held. A relaxation stops, often at its first step in the second functional, once it is predicted to gain under 4 meV more in the first or 8 meV in the second, and that gain is counted. One that runs out of steps may have up to 50 meV left. The size correction (after Kumagai and Oba) uses a static permittivity taken as 121 to over 200 by axis. In our DFT code's perturbation theory with r²SCAN a polar vibration is imaginary, at 123i cm⁻¹, so the crystal has no static permittivity of its own, and that vibration is taken as real and very soft.", "Where Ti has a partly filled d or f shell, its levels are less sure, since r²SCAN misplaces such a shell.", "Each charge's spin was chosen at a k-point that splits degenerate levels, and in PBEsol unless another came close there, so a higher one may be the true one. Only its likeliest places were calculated, so a lower one may have been missed. Only the nearest neighbours are listed, so longer bonds may be left out. In such a compound of Ti, HSE06's gap may be too wide as well as too narrow, and the levels' depths err with it. The edges' error also passes into the formation energies of charged states, and of those with a shallow or localised carrier.", "The remaining notes are on the crystal's structure and ground state.", "The crystal lies 8 meV per atom above another structure of this formula, a measured one (COD 9016624) in space group R3m.", "A real form can lie above another if it is made at high pressure or temperature. DFT can also misrank two forms, as r²SCAN puts rutile above anatase, and hcp Co above bcc.", "The gap in r²SCAN is typically 20 to 30% too narrow, by our tests."], "caution": "Some of these results are doubtful; see the notes after them.", "values": {"host_band_gap_eV": 3.32, "stable_charges": [4, 3, 2], "further_charges_may_be_stable": true, "transition_levels": [{"charges": "+4/+3", "above_valence_band_eV": 2.56, "below_conduction_band_eV": 0.76, "kind": "electron localised at the defect"}, {"charges": "+3/+2", "above_valence_band_eV": null, "below_conduction_band_eV": null}], "formation_energy_with_fermi_level_at_valence_band_top_eV": {"+4": -9.04, "+3": -6.48, "+2": null}, "formation_energy_with_fermi_level_in_mid_gap_eV": -2.41, "growth_for_these_energies": {"favours_the_defect": "most", "chemical_potentials_from_elements_at_0_K_eV": {"Ti": -0.3}, "in_equilibrium_with": ["solid Ba₄Ti₃O₁₀ from the Materials Project", "solid Ti₂O from the Materials Project"]}, "opposite_growth": {"chemical_potentials_from_elements_at_0_K_eV": {"Ti": -8.77}, "in_equilibrium_with": ["O₂ gas at 1000 K and 1 bar", "solid Ba₄Ti₃O₁₀ from the Materials Project"], "adds_to_formation_energy_eV": 8.46}, "unpaired_electrons": {"+4": 0, "+3": 1}, "capture_of_a_carrier": {"charge_before": 3, "captures": "hole", "zero_phonon_line_eV": 2.56, "relaxation_energy_eV": 0.59, "mean_phonon_energy_meV": 69, "huang_rhys_factor": 8.5, "classical_barrier_to_nonradiative_capture_eV": 1.65, "emission_peak_if_radiative_eV": 1.97, "emission_width_at_300_K_eV": 0.51}}, "structure": {"cell": {"a": 5.727, "c": 13.954}, "sites": [["Ba", "2b", 0, 0, 0.25], ["Ba", "4f", "1/3", "2/3", 0.097], ["Ti", "2a", 0, 0, 0], ["Ti", "4f", "1/3", "2/3", 0.6537], ["O", "6h", 0.5179, 0.0358, 0.25], ["O", "12k", 0.1652, 0.3304, 0.5806]], "relaxed_in": "r²SCAN", "starting_structure": "a measured one from the Crystallography Open Database"}, "ground_state": {"method": "r²SCAN", "program": "our DFT code", "energy_above_hull_meV_per_atom": 8, "magnetic_order": "none"}, "notes_on_the_results": {"notes": ["The perfect crystal gains by a distortion that a defect or a carrier set off in another calculation, so it is probably unstable at 0 K, and these numbers are for the undistorted form.", "Aligned by the mean electrostatic potential, HSE06's valence-band top lies 0.72 eV below r²SCAN's, and its conduction-band bottom 0.40 eV above r²SCAN's, whose gap is 2.19 eV with the supercell's settings. Unless it is said below, a deep level stays put while those edges move, so its depth changes by that edge's shift.", "The formation energies and levels are from single points in our DFT code with r²SCAN, at the same k-point, on the structures that VASP relaxed: the perfect cell's and the defect's at charges of +4, +3 and +2, and also as the trapped electron distorts it. The elements' energies are our DFT code's too, as the chemical potentials are. The structures, the spins, the orbitals that decide which states count, the band masses and the relaxation that follows a capture are VASP's. So are r²SCAN's own gap and band edges above, and the energy by which the perfect crystal traps a carrier, which therefore compares only roughly with the energies here.", "At the level (+4/+3) the electron is localised on a single Ti (one with 3 O neighbours). Its energy is taken from the orbital that it fills, in the distorted cell with that orbital empty, since r²SCAN would spread it out, and moves with the conduction-band bottom from r²SCAN to HSE06. The level (+3/+2) isn't given: a further electron may well be held like the one before it, but this method can't show how deeply. It isn't known whether the defect can turn negative.", "At a charge of +4, it has 3 O at 1.73 Å, and one Ba atom has moved 0.8 Å away from it. At a charge of +3 the defect has the localised electron. 65% of its orbital is on one Ti, with 18% in all on two Ba nearby. The Ti's 3 bonds to O, of 1.73 Å, lengthen by 0.04 Å.", "From its element at 0 K, whatever else that would form, it costs 0.30 eV less.", "At a charge of +3 the defect can capture a hole from the valence-band top, which frees 2.56 eV. The atoms then move, by 1.7 amu^½ Å in mass-weighted distance, and give 0.59 eV to phonons, so the emission peaks at 1.97 eV. Of that relaxation, 0.25 eV is the correction for the cell's size, mostly for the ions' polarisation beyond it. The motion and its forces are only those within the cell. By the forces that set off that motion, the phonons' mean energy is 69 meV, and so the Huang–Rhys factor is 8.5. That makes the band 0.47 eV wide at half its height in the cold, and 0.51 eV at 300 K. The two states' parabolas cross 1.7 eV up, which is the classical barrier to capture without light. Any error in HSE06's gap passes into these energies. Stiff modes rule the phonons' mean energy, so the Huang–Rhys factor is a lower bound. This isn't the light of a transition within Ti's own d or f shells, which wasn't calculated. The hole is taken from its band's edge, though by this method it first traps itself in this crystal, by 0.63 eV, which would lower the zero-phonon line by as much. In our tests in GaN, this method's emission peaks were 0.15 to 0.9 eV too low.", "These further numbers aren't settled. A state at a charge of +2 isn't counted, since this method can't put a further, loosely held electron on the same footing as the trapped first one. If it is counted, then by r²SCAN's own states, at +4, +3 and +2, without the trapped one, (+3/+2) lies 0.19 eV inside the conduction band. A carrier in a wide orbital is counted from its band edge there, and moves with it from r²SCAN to HSE06. The energy of so spread an electron depends on the cell. At its one k-point, the perfect crystal's lowest empty level lies 0.21 eV above the conduction-band bottom.", "Whether a charge more negative than +2 is stable isn't known, since that turns on an energy that this method can't give.", "These numbers aren't settled, and are only for information. With the Fermi level at the valence-band top, the formation energy came out at −3.18 eV or less at a charge of +2, 0.14 eV or less at +1 and 3.45 eV or less at 0. A bound isn't a run's energy, but that of the next charge with a weakly bound carrier added.", "O₂ is taken as no richer than at 1000 K and 1 bar, and all else is at 0 K. With the Fermi level less than 2.26 eV above the valence-band top its energy is below zero, so it would form until it had pushed the Fermi level back."]}, "run_times": {"this_property": ["Our DFT code, r²SCAN single point (30 atoms, 32 k-points): 21 s on 4 vCPUs (Intel Xeon Platinum 8488C).", "Our DFT code, HSE06 single point (30 atoms, 32 k-points): 66 s on 16 vCPUs (AMD EPYC).", "Our DFT code, r²SCAN single point with band energies (30 atoms, 75 k-points, bands at 4 k-points): 23 s on 4 vCPUs (Intel Xeon 6975P-C).", "Our DFT code, r²SCAN DFPT Γ-point phonons, permittivity and Born charges with their ground state (30 atoms, 50 k-points, further k-points of its own for the field's response): 1.8 min on 16 vCPUs (AMD EPYC).", "pydefect, finite-size charge corrections, 18 runs: 2 to 9 s each on 4 vCPUs, summing to 64 s.", "Our DFT code, r²SCAN single point, 5 runs (1 k-point): from 34 s (90 atoms) to 2.3 min (91 atoms, spin-polarised, charged cell) on 4 vCPUs (Intel Xeon), summing to 7.0 min.", "Our DFT code, r²SCAN single point with band energies (30 atoms, 75 k-points, bands at 13 k-points): 34 s on 4 vCPUs (Intel Xeon).", "Its runs, timed or not, include those on the perfect crystal, and any on an element, but not those behind its hull of competing phases."]}}